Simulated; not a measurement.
{"formula": "BaHfBr6", "space_group": "C2/m", "property": "refractive index and optical absorption", "method": {"name": "r²SCAN+rVV10 by independent particles, moved to HSE06's gap, without excitons, local fields, phonons or spin–orbit coupling", "program": "dft", "known_error": "In our tests on 54 crystals with direct gaps over 1.2 eV, it missed the refractive index measured below the gap by 3% on average, while Abbe numbers were about a quarter too high, and absorption near the edge was often only half the measured."}, "notes": ["Local fields would lower the index and the absorption most for light polarised perpendicular to its layers. In our tests on four layered semiconductors, that index less the one within the layers was 0.2 to 0.6 too high, so a large birefringence may be half the real one, and a small one many times too small or of the wrong sign.", "The onsets share the error of HSE06's gap. In our tests on 150 semiconductors to which it gave 1 to 4 eV, HSE06 missed the measured gap by 0.3 eV on average, and was up to about 1 eV too narrow in ionic ones.", "Coordinates of k are in the reciprocal axes of the conventional cell.", "The remaining notes are on the crystal's structure and ground state.", "The gap of a halide in r²SCAN+rVV10 is typically 25 to 35% too narrow, by our tests."], "caution": "Some of these results are doubtful; see the notes after them.", "values": {"refractive_index_at_long_wavelengths": 1.95, "electronic_permittivity": 3.82, "refractive_index_at_589_nm": 2.02, "refractive_index_at_589_nm_by_polarisation": {"along b": 1.99, "nearly perpendicular to the ab plane": 2.01, "at 7° from a": 2.05}, "birefringence_at_long_wavelengths": 0.049, "birefringence_at_589_nm": 0.056, "abbe_number": 20, "onset_of_direct_absorption_at_1_per_μm_eV": 4.3, "onset_above_band_gap_eV": 0.34, "onset_of_direct_absorption_at_10_per_μm_eV": 4.47, "direct_absorption_at_589_nm_per_μm": 0, "efficiency_of_an_ideal_solar_cell_0.5_μm_thick_by_direct_absorption_percent": 0.0}, "structure": {"cell": {"a": 7.797, "b": 10.873, "c": 6.593, "beta": 104.74}, "sites": [["Ba", "2a", 0, 0, 0], ["Hf", "2d", 0, 0.5, 0.5], ["Br", "4i", 0.225, 0, 0.6506], ["Br", "8j", 0.1506, 0.3309, 0.7672]], "relaxed_in": "r²SCAN+rVV10", "starting_structure": "a calculated one from the Alexandria database"}, "ground_state": {"method": "r²SCAN+rVV10", "program": "dft", "energy_above_hull_meV_per_atom": 47, "magnetic_order": "none"}, "notes_on_the_results": {"notes": ["Every transition is moved up by 0.75 eV, which makes the least direct gap 4.19 eV, as in HSE06. The band gap in HSE06 is 3.96 eV, and without phonons nothing is absorbed between the two.", "The transition across r²SCAN+rVV10's least direct gap, at a point near k = (0.44, 0, 0.4), is forbidden or nearly so: its Kane energy 2|p|²/m is under 0.01 eV. The first transition at that point whose mean Kane energy is 1 eV or more lies 1.04 eV higher.", "Some polarisation reaches 1 per μm at 4.25 eV, and at 4.38 eV all of them do, a spread of 0.12 eV. The first polarisation lies at 12° from a and the last at 43° from c, 74° apart.", "Up to 11 eV, the mean ε₂, smoothed by 0.1 eV, has peaks of 4.7 at 5.0 eV and 4.3 at 8.2 eV.", "Spin–orbit coupling, which is left out, narrows the least direct gap by 0.06 eV, and may move the onsets by as much.", "The remaining notes are on the crystal's structure and ground state.", "The crystal's relaxation moved far from the starting structure."]}, "run_times": {"this_property": ["HSE06 single point with band energies (8 atoms, 3×3×3 k-mesh, bands at 6 k-points): 14 s on 16 vCPUs (Intel Xeon).", "r²SCAN+rVV10 single point with independent-particle optics (8 atoms, 80 k-points, 96 bands, k·p interpolation between the k-points): 1.8 min on 4 vCPUs (Intel Xeon).", "r²SCAN+rVV10 single point with independent-particle optics (8 atoms, 80 k-points, 1 k-point for the optics, 30 empty bands): 50 s on 4 vCPUs (Intel Xeon).", "Together these used 14 vCPU-minutes."]}}